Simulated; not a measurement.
{"material": "Cu(111) on HfSiO₄(100) (zircon structure)", "family": "metal films on oxides and halides", "design": {"metal": "Cu(111)", "substrate": "HfSiO4(100)"}, "interface": "Cu(111) on HfSiO₄(100) (zircon structure)", "metal_structure": "fcc", "model": "A clean film on a clean face, at 0 K. It is strained to a common cell with at least six of its atoms to a layer, and never to a smaller one or a multiple of that, even where the two lattices match, so it usually meets the face at many different sites. The work of adhesion is the work to part them, or twice the metal's surface energy if that is less. The contact angle follows from it by the Young–Dupré equation.", "method": "r²SCAN+rVV10 with PAW at 450 eV, in the DFT code. The learned potential PET-MAD searched for the face's reconstruction and the film's placing, and DFT relaxed the lowest that it found, with the ceramic's lower half held and the film's outer layers rigid. There is no dipole correction. Each material's crystal and surface energy, and an insulator's band edges, were calculated once beforehand, and aren't among this design's timed runs.", "check_against_measurements": {"summary": "The work of adhesion was compared with published wetting, mostly read at second hand (Harding 1970, Ogino 1973, Li 1992, Gladkikh 2015, and others). Nearly all is of liquid drops, whose works were divided by 0.78, the median ratio of the liquids' measured tensions to the calculated surface energies. On 46 pairs, changes were 0.73 J/m² off, against 0.84 for predicting none, but changes of substrate alone were no better than predicting none, and Fe, Co and Ni on silica came out about 1 J/m² too low. So the least change is supported only for a change of metal. A single contact angle, fitted to all pairs, does better, at 0.60. Pairs that reacted in the laboratory were left out, though some are allowed here, such as Ti on MgO. The angle was not scored, and the height and the barrier are unchecked. Three pairs that were found later, on Y₂O₃ and BaTiO₃, were missed by 0.4 to 0.6 J/m², and leave those figures nearly as they are. Only 16 of the listed crystals were compared, so the rest are unchecked, as are films of Sb, Bi and compounds.", "properties": {"work of adhesion": {"bar": "missed, with an error in a change of 0.73 J/m² where at most 0.45 was allowed, and 73% of signs right where 80% were needed", "least_change_taken_as_resolved": "0.8 J/m²"}}, "failed": {"a work of adhesion's change between two substrates": "an error in a change of 0.68 J/m², against a bar of 0.45 and 0.60 for predicting no change"}}, "work_of_adhesion_J_per_m2": 0.89, "work_to_part_J_per_m2": 0.89, "work_to_part_before_sides_relax_J_per_m2": 1.14, "work_to_part_by_PET_MAD_J_per_m2": 0.56, "contact_angle_degrees": 121, "metal_surface_energy_J_per_m2": 1.85, "ceramic_surface_energy_mean_of_both_faces_J_per_m2": 1.37, "first_layer_above_highest_ceramic_atom_angstrom": 1.92, "first_layer_to_nearest_ceramic_atom": {"Cu–O": {"least_angstrom": 1.99, "mean_angstrom": 2.68}, "Cu–Hf": {"least_angstrom": 3.19, "mean_angstrom": 3.58}, "Cu–Si": {"least_angstrom": 3.12, "mean_angstrom": 3.59}}, "area_angstrom2": 78.3, "film_principal_strains": [0.0338, -0.0143], "angle_as_laid_between_film_shortest_in_plane_bond_and_face_shortest_repeat_degrees": 10.4, "k_mesh": [4, 2, 1], "electron_barrier_with_HSE06_edges_eV": 2.69, "ceramic_HSE06_gap_on_its_mesh_eV": 7.3, "barrier_range_over_the_middle_atoms_eV": 0.39, "barrier_definition": "The bulk's HSE06 conduction edge, lined up on the electrostatic potential at the slab's middle atoms, less the slab's r²SCAN+rVV10 Fermi level. The range is the span of those atoms' line-ups. That span is between single sites of a thin, relaxed slab, and isn't the mean's error. In 101 test designs the innermost atoms alone moved the mean by at most about 0.25 eV.", "bulk_HSE06_and_r2SCAN_edges_seconds_on_16_CPUs": 36, "structure_relaxed_by_PET_MAD": {"cell_angstrom": [[0.0, 6.567, 0.0], [-11.928, 0.0, 0.0], [0.0, 0.0, 28.035]], "elements": ["O", "O", "O", "O", "Hf", "Hf", "Si", "Si", "O", "O", "O", "O", "Hf", "Hf", "Si", "Si", "O", "O", "O", "O", "O", "O", "O", "O", "O", "O", "O", "O", "Hf", "Hf", "Si", "Si", "O", "O", "O", "O", "Hf", "Hf", "Si", "Si", "O", "O", "O", "O", "O", "O", "O", "O", "O", "O", "O", "O", "Hf", "Hf", "O", "O", "Si", "Si", "O", "O", "Hf", "Hf", "Si", "Si", "O", "O", "O", "O", "O", "O", "O", "O", "Cu", "Cu", "Cu", "Cu", "Cu", "Cu", "Cu", "Cu", "Cu", "Cu", "Cu", "Cu", "Cu", "Cu", "Cu", "Cu", "Cu", "Cu", "Cu", "Cu", "Cu", "Cu", "Cu", "Cu", "Cu", "Cu", "Cu", "Cu", "Cu", "Cu", "Cu", "Cu", "Cu", "Cu", "Cu", "Cu", "Cu", "Cu", "Cu", "Cu", "Cu", "Cu", "Cu", "Cu", "Cu", "Cu", "Cu", "Cu", "Cu", "Cu", "Cu", "Cu", "Cu", "Cu", "Cu", "Cu"], "positions_angstrom": [[-3.484, 1.641, 5.5], [-9.448, 1.641, 5.5], [-2.481, 4.925, 5.5], [-8.445, 4.925, 5.5], [-0.808, 4.925, 6.723], [-6.773, 4.925, 6.723], [-2.275, 1.642, 6.557], [-8.239, 1.642, 6.557], [-1.126, 2.825, 6.553], [-7.09, 2.825, 6.553], [-1.126, 0.458, 6.553], [-7.09, 0.458, 6.553], [-5.156, 1.642, 6.723], [-11.121, 1.642, 6.723], [-3.69, 4.925, 6.557], [-9.654, 4.925, 6.557], [-4.838, 6.108, 6.553], [-10.803, 6.108, 6.553], [-4.839, 3.742, 6.553], [-10.803, 3.742, 6.553], [-3.259, 1.642, 7.901], [-9.224, 1.642, 7.901], [-2.705, 4.925, 7.901], [-8.669, 4.925, 7.901], [-0.346, 4.925, 8.747], [-6.311, 4.925, 8.747], [-5.618, 1.642, 8.747], [-11.582, 1.642, 8.747], [-3.728, 1.642, 9.956], [-9.692, 1.642, 9.956], [-5.218, 4.925, 9.956], [-11.183, 4.925, 9.956], [-4.144, 6.139, 9.956], [-10.108, 6.139, 9.956], [-4.144, 3.711, 9.956], [-10.108, 3.711, 9.956], [-2.236, 4.925, 9.956], [-8.201, 4.925, 9.956], [-0.745, 1.642, 9.956], [-6.71, 1.642, 9.956], [-1.82, 2.856, 9.956], [-7.784, 2.856, 9.956], [-1.82, 0.427, 9.956], [-7.784, 0.427, 9.956], [-0.319, 4.925, 11.199], [-6.286, 4.93, 11.194], [-5.644, 1.645, 11.2], [-11.607, 1.638, 11.196], [-3.304, 1.637, 12.057], [-9.26, 1.636, 12.041], [-2.659, 4.93, 12.055], [-8.631, 4.931, 12.042], [-0.759, 4.921, 13.224], [-6.722, 4.928, 13.213], [-1.138, 2.84, 13.293], [-7.115, 2.846, 13.309], [-2.25, 1.641, 13.305], [-8.214, 1.638, 13.295], [-1.146, 0.437, 13.314], [-7.092, 0.45, 13.317], [-5.203, 1.643, 13.224], [-11.168, 1.638, 13.214], [-3.713, 4.922, 13.302], [-9.675, 4.927, 13.299], [-4.813, 6.129, 13.309], [-10.795, 6.117, 13.321], [-4.826, 3.726, 13.292], [-10.776, 3.721, 13.307], [-3.369, 1.659, 14.478], [-9.363, 1.619, 14.434], [-2.591, 4.904, 14.472], [-8.522, 4.949, 14.433], [-2.53, 2.084, 16.39], [-1.59, 6.317, 16.43], [-0.748, 3.963, 16.429], [-5.11, 2.603, 16.426], [-4.26, 0.245, 16.432], [-3.338, 4.482, 16.382], [-7.552, 3.033, 16.453], [-6.705, 0.708, 16.377], [-5.897, 4.931, 16.406], [-10.239, 3.515, 16.46], [-9.338, 1.19, 16.382], [-8.457, 5.37, 16.384], [-11.909, 1.637, 16.411], [-11.08, 5.856, 16.391], [-2.2, 3.558, 18.413], [-1.361, 1.226, 18.436], [-0.488, 5.444, 18.462], [-4.716, 4.042, 18.426], [-3.896, 1.693, 18.446], [-3.042, 5.915, 18.431], [-7.307, 4.519, 18.445], [-6.453, 2.159, 18.466], [-5.604, 6.382, 18.45], [-9.847, 4.987, 18.426], [-9.004, 2.632, 18.432], [-8.165, 0.286, 18.388], [-11.565, 3.089, 18.474], [-10.696, 0.752, 18.424], [-1.878, 5.032, 20.479], [-1.026, 2.687, 20.479], [-0.174, 0.342, 20.479], [-4.434, 5.501, 20.479], [-3.582, 3.156, 20.479], [-2.73, 0.811, 20.479], [-6.99, 5.97, 20.479], [-6.138, 3.625, 20.479], [-5.286, 1.28, 20.479], [-9.546, 6.44, 20.479], [-8.694, 4.094, 20.479], [-7.842, 1.749, 20.479], [-11.25, 4.563, 20.479], [-10.398, 2.218, 20.479], [-2.446, 2.218, 22.535], [-1.594, 6.44, 22.535], [-0.742, 4.094, 22.535], [-5.002, 2.687, 22.535], [-4.15, 0.342, 22.535], [-3.298, 4.563, 22.535], [-7.558, 3.156, 22.535], [-6.706, 0.811, 22.535], [-5.854, 5.032, 22.535], [-10.114, 3.625, 22.535], [-9.262, 1.28, 22.535], [-8.41, 5.501, 22.535], [-11.818, 1.749, 22.535], [-10.966, 5.97, 22.535]]}, "structure_relaxed_by_DFT": {"cell_angstrom": [[0.0, 6.567, 0.0], [-11.928, 0.0, 0.0], [0.0, 0.0, 28.035]], "elements": ["O", "O", "O", "O", "Hf", "Hf", "Si", "Si", "O", "O", "O", "O", "Hf", "Hf", "Si", "Si", "O", "O", "O", "O", "O", "O", "O", "O", "O", "O", "O", "O", "Hf", "Hf", "Si", "Si", "O", "O", "O", "O", "Hf", "Hf", "Si", "Si", "O", "O", "O", "O", "O", "O", "O", "O", "O", "O", "O", "O", "Hf", "Hf", "O", "O", "Si", "Si", "O", "O", "Hf", "Hf", "Si", "Si", "O", "O", "O", "O", "O", "O", "O", "O", "Cu", "Cu", "Cu", "Cu", "Cu", "Cu", "Cu", "Cu", "Cu", "Cu", "Cu", "Cu", "Cu", "Cu", "Cu", "Cu", "Cu", "Cu", "Cu", "Cu", "Cu", "Cu", "Cu", "Cu", "Cu", "Cu", "Cu", "Cu", "Cu", "Cu", "Cu", "Cu", "Cu", "Cu", "Cu", "Cu", "Cu", "Cu", "Cu", "Cu", "Cu", "Cu", "Cu", "Cu", "Cu", "Cu", "Cu", "Cu", "Cu", "Cu", "Cu", "Cu", "Cu", "Cu", "Cu", "Cu"], "positions_angstrom": [[-3.484, 1.641, 5.5], [-9.448, 1.641, 5.5], [-2.481, 4.925, 5.5], [-8.445, 4.925, 5.5], [-0.808, 4.925, 6.723], [-6.773, 4.925, 6.723], [-2.275, 1.642, 6.557], [-8.239, 1.642, 6.557], [-1.126, 2.825, 6.553], [-7.09, 2.825, 6.553], [-1.126, 0.458, 6.553], [-7.09, 0.458, 6.553], [-5.156, 1.642, 6.723], [-11.121, 1.642, 6.723], [-3.69, 4.925, 6.557], [-9.654, 4.925, 6.557], [-4.838, 6.108, 6.553], [-10.803, 6.108, 6.553], [-4.839, 3.742, 6.553], [-10.803, 3.742, 6.553], [-3.259, 1.642, 7.901], [-9.224, 1.642, 7.901], [-2.705, 4.925, 7.901], [-8.669, 4.925, 7.901], [-0.346, 4.925, 8.747], [-6.311, 4.925, 8.747], [-5.618, 1.642, 8.747], [-11.582, 1.642, 8.747], [-3.728, 1.642, 9.956], [-9.692, 1.642, 9.956], [-5.218, 4.925, 9.956], [-11.183, 4.925, 9.956], [-4.144, 6.139, 9.956], [-10.108, 6.139, 9.956], [-4.144, 3.711, 9.956], [-10.108, 3.711, 9.956], [-2.236, 4.925, 9.956], [-8.201, 4.925, 9.956], [-0.745, 1.642, 9.956], [-6.71, 1.642, 9.956], [-1.82, 2.856, 9.956], [-7.784, 2.856, 9.956], [-1.82, 0.427, 9.956], [-7.784, 0.427, 9.956], [-0.331, 4.922, 11.177], [-6.297, 4.928, 11.175], [-5.632, 1.644, 11.177], [-11.595, 1.637, 11.175], [-3.304, 1.637, 12.017], [-9.259, 1.638, 12.003], [-2.658, 4.928, 12.014], [-8.632, 4.928, 12.002], [-0.762, 4.918, 13.238], [-6.721, 4.928, 13.232], [-1.141, 2.841, 13.236], [-7.116, 2.849, 13.255], [-2.244, 1.639, 13.258], [-8.208, 1.638, 13.25], [-1.152, 0.429, 13.255], [-7.098, 0.444, 13.256], [-5.2, 1.645, 13.238], [-11.169, 1.636, 13.234], [-3.718, 4.922, 13.254], [-9.681, 4.926, 13.251], [-4.809, 6.133, 13.253], [-10.791, 6.121, 13.259], [-4.821, 3.721, 13.234], [-10.773, 3.716, 13.255], [-3.361, 1.658, 14.43], [-9.354, 1.618, 14.388], [-2.6, 4.899, 14.423], [-8.532, 4.946, 14.386], [-2.528, 2.07, 16.339], [-1.595, 6.305, 16.377], [-0.746, 3.953, 16.358], [-5.119, 2.59, 16.357], [-4.268, 0.226, 16.378], [-3.348, 4.462, 16.327], [-7.552, 3.018, 16.4], [-6.709, 0.69, 16.332], [-5.904, 4.92, 16.335], [-10.243, 3.507, 16.398], [-9.341, 1.175, 16.329], [-8.464, 5.352, 16.333], [-11.907, 1.628, 16.337], [-11.086, 5.854, 16.339], [-2.199, 3.56, 18.345], [-1.358, 1.222, 18.372], [-0.493, 5.432, 18.399], [-4.726, 4.036, 18.359], [-3.903, 1.692, 18.374], [-3.045, 5.917, 18.357], [-7.308, 4.513, 18.382], [-6.453, 2.149, 18.404], [-5.606, 6.37, 18.392], [-9.857, 4.979, 18.36], [-9.007, 2.631, 18.362], [-8.166, 0.282, 18.327], [-11.571, 3.078, 18.406], [-10.702, 0.748, 18.363], [-1.88, 5.044, 20.402], [-1.028, 2.699, 20.402], [-0.176, 0.354, 20.402], [-4.437, 5.513, 20.402], [-3.584, 3.168, 20.402], [-2.732, 0.823, 20.402], [-6.993, 5.982, 20.402], [-6.141, 3.637, 20.402], [-5.289, 1.292, 20.402], [-9.549, 6.451, 20.402], [-8.697, 4.106, 20.402], [-7.845, 1.761, 20.402], [-11.253, 4.575, 20.402], [-10.401, 2.23, 20.402], [-2.448, 2.23, 22.458], [-1.596, 6.451, 22.458], [-0.744, 4.106, 22.458], [-5.005, 2.699, 22.458], [-4.153, 0.354, 22.458], [-3.3, 4.575, 22.458], [-7.561, 3.168, 22.458], [-6.709, 0.823, 22.458], [-5.857, 5.044, 22.458], [-10.117, 3.637, 22.458], [-9.265, 1.292, 22.458], [-8.413, 5.513, 22.458], [-11.821, 1.761, 22.458], [-10.969, 5.982, 22.458]]}, "run_times": ["search of a film's placings with PET-MAD (128 atoms): 98 s on 16 vCPUs (AMD EPYC).", "r²SCAN+rVV10 relaxation of a slab, 5 runs (56 to 128 atoms): 47 to 401 s each on 16 vCPUs (AMD EPYC, Intel Xeon).", "r²SCAN+rVV10 levels of a slab (128 atoms): 147 s on 16 vCPUs (AMD EPYC)."]}